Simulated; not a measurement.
{"formula": "HoIrSi", "space_group": "Pnma", "property": "Mössbauer parameters", "of": {"nucleus": "193Ir"}, "method": {"name": "r²SCAN", "program": "our DFT code", "known_error": "These runs use's own PAW data, which differ from the ground state's."}, "notes": ["Spin–orbit coupling is left out, which can move the gradients at and beside Ir. In our tests it moved some heavy elements' by next to nothing, and Bi's in Bi₂Se₃ by over half.", "Where the asymmetry is near 1, the signs and Vzz's axis say little.", "The remaining notes are on the crystal's structure and ground state.", "Ho is calculated as trivalent, with its 4f electrons held in the core, so their moment and levels are left out. Its PAW file is pslibrary's, regenerated with an added f projector that was set by agreement with VASP.", "The ground state's values with spin–orbit coupling are our DFT code's without it, plus the changes that VASP finds in r²SCAN, since our DFT code can't add it with our PAW files that hold 4f electrons in the core."], "structure": {"cell": {"a": 6.812, "b": 4.209, "c": 7.368}, "sites": [["Ho", "4c", 0.0003, 0.25, 0.1876], ["Ir", "4c", 0.1562, 0.25, 0.5667], ["Si", "4c", 0.2987, 0.25, 0.89]], "relaxed_in": "r²SCAN", "starting_structure": "a measured one from the Crystallography Open Database"}, "values": {"sites": {"Ir": {"isomer_shift_mm_per_s": 0.4, "quadrupole_splitting_mm_per_s": -2.55, "Vzz_1e21_V_per_m2": -14.5, "asymmetry": 0.94, "Vzz_axis": "at 69° to its shortest bond (to Si)"}}}, "ground_state": {"method": "r²SCAN", "program": "our DFT code", "energy_above_hull_meV_per_atom": 0, "magnetic_order_without_4f_moments": "none"}, "notes_on_the_results": {"notes": ["The parameters are for atoms at rest. Velocities are for the γ ray of 73 keV. The splitting has the sign of eQVzz, for the ground level's tabulated quadrupole moment Q of +751 mb (Stone, IAEA, INDC(NDS)-0833, 2021).", "By Löwdin's projections in our DFT code, Ir's d orbitals hold 8.05 electrons, and dxy + dx²−y² − (dxz + dyz)/2 − dz² is −0.04, with z along the axis of Vzz. These counts move charge from anions to cations, so they compare only between sites with like neighbours, and to about 0.03 electron. A positive imbalance makes Vzz more positive, but uneven p orbitals, which aren't counted, often outweigh it.", "The isomer shift is against Ir metal, from the density at the nucleus by a straight line that is fitted to the measured shifts of 7 sites. So few sites make the known error itself unsure, and five of them are complex ions, which we calculated in salts of our own choice. Any hyperfine field from the 4f moments of Ho is left out."]}, "run_times": {"this_property": ["Our DFT code, r²SCAN single point with electric field gradients (12 atoms, 924 k-points): 2.2 min on 4 vCPUs (Intel Xeon).", "Our DFT code, r²SCAN single point with electric field gradients on a coarser k-mesh as a check (12 atoms, 450 k-points): 66 s on 4 vCPUs (Intel Xeon).", "Our DFT code, r²SCAN single point (12 atoms, 450 k-points): 12 s on 16 vCPUs (AMD EPYC).", "Together these used 16 vCPU-minutes."]}}